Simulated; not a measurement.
{"material": "amorphous Al₂O₃ on Ge", "family": "amorphous oxides melted in DFT on cubic channels", "design": {"channel": "Ge", "host": "Al", "guest": null, "share": 0.1, "nitrogen": 0}, "what": "one periodic stack of amorphous Al₂O₃ and Ge(001), with two interfaces", "formula": "Al60Ge88O106", "method": "A stack is periodic, with two abrupt interfaces on Ge(001), and has no native oxide, interlayer, hydrogen or fixed charge. The insulator has just enough extra anions to take the electrons of the faces' cut bonds. The insulator was first melted and quenched between the faces by the learned potential PET-MAD. It was melted again by Langevin dynamics in r²SCAN (420 eV, Γ point, steps of 3 fs, every mass set to 25 u), for 3.6 ps at 4500 K, and cooled over 8.1 ps. The channel was held as the potential had left it, and its outer three planes were freed below 1100 K. Then r²SCAN relaxed it for up to about eight steps at one k-point, with the channel's inner planes held, and lined up the two sides by the potentials at their atoms. The insulator's edges are medians over 6 cells of the glass alone, which PET-MAD quenched and r²SCAN relaxed. They are from PBE0 with 1/ε∞ of exact exchange, in one snapshot of PET-MAD's zero-point and 300 K vibrations. The channel's edges are HSE06's at r²SCAN's lattice, with the valence edge raised as spin–orbit coupling raises r²SCAN's. The code is our DFT code, but for the channel's lattice and spin–orbit shift and the glass's ε∞, which are VASP's.", "check_against_measurements": {"summary": "This method failed its check, on eight pairs whose measured values were already known, all by internal photoemission in one group. The insulator's conduction edge over the channel's valence edge was 0.46 eV off about its mean miss (root mean square), where 0.35 was asked. The same stacks gave about 0.6 without the DFT melt, and one value for every pair would give 0.22. The edge lay 0.4 eV too low on silicon, on average, with ZrO₂'s 0.9 eV too low, and 0.4 eV too high on Ge and GaAs. Barriers for holes weren't scored. The channel's gap, which the barrier for electrons subtracts, is unchecked, as are the density, the permittivity and the bonds.", "properties": {}}, "caveats": ["The channel's faces keep much of the shape that the potential gave them. In trials, about three quarters of silicon's bonds to the insulator outlasted the DFT melt, and a third of Ge's and GaAs's. A silica-rich glass may melt only in part, as half or more of a silica layer's bonds outlasted it too.", "A stack has a gap if r²SCAN gives it over 0.3 eV at its one k-point. The others are averaged in, and the mean is unsound if they are the majority.", "By our own rule, a cell is partly crystallised if its cations' strongest Bragg peak is over half a perfect crystal's. Glassy ones have 0.15 to 0.4 of it, and some lie between.", "The hybrid's gaps of these glasses can miss those of real films by about 2 eV either way. Silica's is 9.9 eV against a measured 8.9 (Afanas'ev and Stesmans, 2000)."], "against_photoemission": "In this design's mean, the insulator's conduction edge over the channel's valence edge is 0.40 eV above one group's measured value, and the barrier for holes is 0.80 eV above what follows from that group's gap of the insulator. Without the DFT melt, the insulator's conduction edge over the channel's valence edge is 0.47 eV above one group's measured value, and the barrier for holes is 0.73 eV above what follows from that group's gap of the insulator.", "this_stack": {"electron_barrier_ev": 2.432, "hole_barrier_ev": 4.199, "r2scan_gap_at_one_k_point_ev": 0.865}, "mean_of_all_stacks": {"electron_barrier_ev": 2.633, "hole_barrier_ev": 3.999, "percent_with_a_gap": 80.0}, "partly_crystallised": false, "strongest_bragg_peak_of_the_cations": 0.186, "mean_atom_of_the_channel_faces": {"bonds_to_insulator_anions": 2.062, "bonds_to_insulator_cations": 0.062, "bonds_along_the_face": 0.0, "share_with_under_four_bonds": 0.0}, "largest_force_left_ev_angstrom": 0.045, "without_the_dft_melt": {"electron_barrier_ev": 2.478, "hole_barrier_ev": 4.154}, "share_of_face_bonds_that_outlasted_the_dft_melt": 0.59, "share_of_insulator_bonds_that_outlasted_it": 0.11, "oxygen_oxygen_bonds": 0, "structure_from_learned_potential": {"lattice_angstrom": [[11.361, 0.0, 0.0], [0.0, 11.361, 0.0], [0.0, 0.0, 31.53]], "sites_fractional": [["Ge", 0.9862, 0.9865, 0.4559], ["Ge", 0.2922, 0.2649, 0.4487], ["Ge", 0.0315, 0.5066, 0.4507], ["Ge", 0.243, 0.7258, 0.4516], ["Ge", 0.522, 0.0217, 0.4435], ["Ge", 0.7294, 0.2309, 0.4494], ["Ge", 0.4952, 0.4815, 0.4519], ["Ge", 0.7771, 0.7655, 0.4555], ["Ge", 0.1397, 0.3691, 0.4064], ["Ge", 0.3879, 0.1327, 0.3994], ["Ge", 0.1326, 0.8793, 0.4106], ["Ge", 0.3824, 0.6198, 0.4066], ["Ge", 0.6278, 0.376, 0.4048], ["Ge", 0.881, 0.1234, 0.4079], ["Ge", 0.6335, 0.8693, 0.4073], ["Ge", 0.8826, 0.6194, 0.4092], ["Ge", 0.0039, 0.2508, 0.3626], ["Ge", 0.2517, 0.0023, 0.3619], ["Ge", 0.0039, 0.7536, 0.3635], ["Ge", 0.2532, 0.5009, 0.3607], ["Ge", 0.5082, 0.2568, 0.3572], ["Ge", 0.7531, 0.0004, 0.3616], ["Ge", 0.5031, 0.7494, 0.3622], ["Ge", 0.7539, 0.5035, 0.3622], ["Ge", 0.125, 0.125, 0.3153], ["Ge", 0.375, 0.375, 0.3153], ["Ge", 0.125, 0.625, 0.3153], ["Ge", 0.375, 0.875, 0.3153], ["Ge", 0.625, 0.125, 0.3153], ["Ge", 0.875, 0.375, 0.3153], ["Ge", 0.625, 0.625, 0.3153], ["Ge", 0.875, 0.875, 0.3153], ["Ge", 0.0, 0.0, 0.2702], ["Ge", 0.25, 0.25, 0.2702], ["Ge", 0.0, 0.5, 0.2702], ["Ge", 0.25, 0.75, 0.2702], ["Ge", 0.5, 0.0, 0.2702], ["Ge", 0.75, 0.25, 0.2702], ["Ge", 0.5, 0.5, 0.2702], ["Ge", 0.75, 0.75, 0.2702], ["Ge", 0.125, 0.375, 0.2252], ["Ge", 0.375, 0.125, 0.2252], ["Ge", 0.125, 0.875, 0.2252], ["Ge", 0.375, 0.625, 0.2252], ["Ge", 0.625, 0.375, 0.2252], ["Ge", 0.875, 0.125, 0.2252], ["Ge", 0.625, 0.875, 0.2252], ["Ge", 0.875, 0.625, 0.2252], ["Ge", 0.0, 0.25, 0.1802], ["Ge", 0.25, 0.0, 0.1802], ["Ge", 0.0, 0.75, 0.1802], ["Ge", 0.25, 0.5, 0.1802], ["Ge", 0.5, 0.25, 0.1802], ["Ge", 0.75, 0.0, 0.1802], ["Ge", 0.5, 0.75, 0.1802], ["Ge", 0.75, 0.5, 0.1802], ["Ge", 0.125, 0.125, 0.1351], ["Ge", 0.375, 0.375, 0.1351], ["Ge", 0.125, 0.625, 0.1351], ["Ge", 0.375, 0.875, 0.1351], ["Ge", 0.625, 0.125, 0.1351], ["Ge", 0.875, 0.375, 0.1351], ["Ge", 0.625, 0.625, 0.1351], ["Ge", 0.875, 0.875, 0.1351], ["Ge", 0.0008, 0.9969, 0.0876], ["Ge", 0.244, 0.2591, 0.088], ["Ge", 0.9939, 0.5094, 0.0903], ["Ge", 0.2455, 0.757, 0.0882], ["Ge", 0.4923, 0.0081, 0.0909], ["Ge", 0.7572, 0.2428, 0.0901], ["Ge", 0.5024, 0.5001, 0.0886], ["Ge", 0.7422, 0.7608, 0.091], ["Ge", 0.1162, 0.3901, 0.0438], ["Ge", 0.3779, 0.1398, 0.0442], ["Ge", 0.1246, 0.8834, 0.0378], ["Ge", 0.3719, 0.6282, 0.0459], ["Ge", 0.6417, 0.3768, 0.0477], ["Ge", 0.8701, 0.1105, 0.0414], ["Ge", 0.6124, 0.8801, 0.0473], ["Ge", 0.872, 0.6448, 0.0473], ["Ge", 0.0092, 0.2387, 0.0038], ["Ge", 0.276, 0.0014, 0.9968], ["Ge", 0.0125, 0.732, 0.9945], ["Ge", 0.231, 0.5333, 0.9995], ["Ge", 0.5324, 0.2457, 0.0022], ["Ge", 0.7116, 0.008, 0.9971], ["Ge", 0.4724, 0.7749, 0.0012], ["Ge", 0.7681, 0.5051, 0.0046], ["O", 0.1812, 0.3043, 0.5478], ["O", 0.2978, 0.253, 0.6446], ["Al", 0.9414, 0.8419, 0.743], ["Al", 0.796, 0.8603, 0.548], ["O", 0.3435, 0.6475, 0.5838], ["Al", 0.0589, 0.5199, 0.6516], ["O", 0.7742, 0.0734, 0.8061], ["O", 0.2429, 0.1572, 0.4832], ["O", 0.2854, 0.0648, 0.8519], ["Al", 0.7875, 0.2206, 0.8296], ["Al", 0.7978, 0.6264, 0.7053], ["O", 0.9034, 0.5269, 0.6862], ["O", 0.3196, 0.5043, 0.9554], ["Al", 0.3379, 0.5428, 0.6281], ["O", 0.3938, 0.3717, 0.4716], ["Al", 0.3321, 0.1863, 0.7431], ["O", 0.181, 0.3219, 0.8328], ["O", 0.8149, 0.2502, 0.5782], ["O", 0.4671, 0.8986, 0.5713], ["O", 0.5871, 0.5484, 0.4898], ["O", 0.0013, 0.4546, 0.5014], ["Al", 0.7124, 0.2623, 0.697], ["O", 0.4385, 0.4239, 0.6269], ["O", 0.5326, 0.7187, 0.7237], ["Al", 0.9165, 0.3818, 0.7091], ["O", 0.307, 0.5148, 0.8637], ["O", 0.122, 0.6303, 0.461], ["O", 0.6562, 0.2867, 0.8075], ["O", 0.7472, 0.2698, 0.5061], ["Al", 0.1554, 0.4335, 0.7293], ["Al", 0.0223, 0.903, 0.9143], ["O", 0.752, 0.7427, 0.6683], ["O", 0.0433, 0.492, 0.8258], ["O", 0.896, 0.3212, 0.822], ["O", 0.605, 0.3147, 0.6603], ["Al", 0.5139, 0.2341, 0.8237], ["Al", 0.4615, 0.026, 0.5398], ["O", 0.8834, 0.8722, 0.472], ["O", 0.0205, 0.3835, 0.7529], ["O", 0.2312, 0.2908, 0.7215], ["Al", 0.2945, 0.9617, 0.6971], ["O", 0.0859, 0.1681, 0.7948], ["O", 0.2695, 0.8088, 0.6902], ["Al", 0.7699, 0.3771, 0.5487], ["O", 0.9171, 0.0675, 0.6158], ["O", 0.4761, 0.3521, 0.8615], ["Al", 0.3571, 0.1303, 0.6186], ["O", 0.4978, 0.0842, 0.6308], ["O", 0.9739, 0.0216, 0.9431], ["Al", 0.1752, 0.1677, 0.8428], ["O", 0.8575, 0.4322, 0.8939], ["O", 0.1454, 0.182, 0.9851], ["O", 0.8119, 0.7427, 0.7449], ["O", 0.1238, 0.0559, 0.5704], ["O", 0.6356, 0.1136, 0.4665], ["Al", 0.1952, 0.4758, 0.8266], ["O", 0.9394, 0.2638, 0.9521], ["O", 0.5094, 0.1517, 0.8748], ["Al", 0.1817, 0.9563, 0.6067], ["Al", 0.399, 0.42, 0.7656], ["O", 0.0213, 0.05, 0.5042], ["Al", 0.7945, 0.9972, 0.8572], ["Al", 0.6792, 0.4364, 0.7764], ["Al", 0.6097, 0.6316, 0.9276], ["O", 0.1939, 0.8243, 0.5804], ["O", 0.6288, 0.5648, 0.6504], ["Al", 0.1482, 0.2424, 0.6721], ["O", 0.5152, 0.7902, 0.6365], ["O", 0.9579, 0.7711, 0.9405], ["O", 0.5892, 0.6617, 0.5746], ["O", 0.6737, 0.5559, 0.7332], ["Al", 0.7024, 0.6379, 0.845], ["O", 0.2715, 0.0201, 0.6447], ["Al", 0.7327, 0.1424, 0.5432], ["Al", 0.8924, 0.4887, 0.8448], ["O", 0.445, 0.9127, 0.8889], ["Al", 0.0478, 0.7734, 0.5989], ["Al", 0.2052, 0.1588, 0.5367], ["O", 0.4583, 0.4296, 0.7139], ["O", 0.2483, 0.0519, 0.7402], ["O", 0.1633, 0.8793, 0.8981], ["Al", 0.4382, 0.318, 0.6716], ["Al", 0.2495, 0.4387, 0.9129], ["O", 0.0728, 0.6533, 0.5561], ["Al", 0.0382, 0.3254, 0.8041], ["O", 0.8603, 0.6463, 0.859], ["O", 0.5302, 0.0722, 0.8005], ["O", 0.1022, 0.4278, 0.9214], ["Al", 0.8555, 0.7532, 0.8974], ["O", 0.3453, 0.1118, 0.5628], ["Al", 0.7417, 0.8875, 0.6922], ["Al", 0.2916, 0.9588, 0.894], ["O", 0.5742, 0.5756, 0.8772], ["O", 0.4468, 0.9797, 0.4886], ["O", 0.1667, 0.5592, 0.6971], ["Al", 0.9786, 0.0074, 0.6629], ["Al", 0.659, 0.0492, 0.7691], ["O", 0.771, 0.3554, 0.7366], ["Al", 0.4619, 0.7496, 0.5842], ["Al", 0.9476, 0.1479, 0.915], ["Al", 0.6517, 0.7565, 0.7602], ["O", 0.667, 0.5548, 0.9676], ["O", 0.3724, 0.8828, 0.9834], ["O", 0.0689, 0.2401, 0.6214], ["O", 0.0673, 0.9016, 0.6385], ["Al", 0.1952, 0.1827, 0.9332], ["O", 0.2963, 0.2853, 0.9126], ["O", 0.0037, 0.9555, 0.7703], ["O", 0.8176, 0.0164, 0.5394], ["O", 0.6339, 0.7372, 0.8126], ["O", 0.9446, 0.8537, 0.5669], ["O", 0.8316, 0.14, 0.8776], ["O", 0.4462, 0.9392, 0.7004], ["Al", 0.6696, 0.5964, 0.5329], ["O", 0.0476, 0.7478, 0.7293], ["O", 0.8159, 0.5279, 0.541], ["O", 0.1995, 0.4785, 0.6204], ["O", 0.602, 0.0752, 0.5595], ["O", 0.5057, 0.3113, 0.9537], ["O", 0.5106, 0.4875, 0.7952], ["O", 0.6511, 0.9497, 0.8667], ["O", 0.7019, 0.8485, 0.592], ["O", 0.7389, 0.7422, 0.5124], ["Al", 0.9546, 0.4158, 0.9338], ["O", 0.6551, 0.1333, 0.7208], ["Al", 0.6537, 0.7146, 0.6255], ["O", 0.6592, 0.9774, 0.6591], ["Al", 0.1275, 0.3629, 0.5927], ["O", 0.993, 0.4522, 0.5958], ["Al", 0.0881, 0.0677, 0.7525], ["O", 0.0639, 0.112, 0.6954], ["O", 0.7008, 0.9325, 0.9491], ["Al", 0.1432, 0.7117, 0.6915], ["O", 0.1294, 0.6396, 0.9791], ["O", 0.852, 0.2677, 0.6706], ["Al", 0.5912, 0.9625, 0.6071], ["O", 0.9063, 0.477, 0.9816], ["O", 0.8864, 0.9332, 0.6979], ["O", 0.4018, 0.269, 0.7835], ["O", 0.6231, 0.1299, 0.9835], ["O", 0.063, 0.3768, 0.6799], ["O", 0.7004, 0.7407, 0.9013], ["O", 0.5243, 0.7492, 0.9474], ["Al", 0.9761, 0.5332, 0.5479], ["Al", 0.5926, 0.4346, 0.6221], ["O", 0.7548, 0.5119, 0.8152], ["O", 0.6682, 0.9101, 0.7435], ["O", 0.0905, 0.166, 0.8909], ["O", 0.2945, 0.7344, 0.5038], ["Al", 0.5406, 0.0608, 0.6855], ["Al", 0.5971, 0.8688, 0.9138], ["Al", 0.4653, 0.4989, 0.8501], ["Al", 0.913, 0.2223, 0.6214], ["Al", 0.9718, 0.0135, 0.5582], ["Al", 0.5127, 0.0116, 0.8528], ["O", 0.0633, 0.6764, 0.6418], ["O", 0.256, 0.4795, 0.7737], ["O", 0.4385, 0.1799, 0.7028], ["O", 0.6399, 0.4267, 0.5703], ["Al", 0.451, 0.2648, 0.9065], ["O", 0.8982, 0.8919, 0.8749], ["Al", 0.4313, 0.7774, 0.6859], ["O", 0.4009, 0.6222, 0.671], ["Al", 0.2236, 0.6982, 0.5502], ["Al", 0.537, 0.5704, 0.7002], ["O", 0.2823, 0.0535, 0.9411]]}, "structure_after_r2scan_melt": {"lattice_angstrom": [[11.361, 0.0, 0.0], [0.0, 11.361, 0.0], [0.0, 0.0, 31.53]], "sites_fractional": [["Ge", 0.9938, 0.9635, 0.4626], ["Ge", 0.2683, 0.2844, 0.4534], ["Ge", 0.0103, 0.5222, 0.4507], ["Ge", 0.2223, 0.7291, 0.4522], ["Ge", 0.5123, 0.9999, 0.4427], ["Ge", 0.7244, 0.2132, 0.4495], ["Ge", 0.4866, 0.4815, 0.4503], ["Ge", 0.7635, 0.7724, 0.4523], ["Ge", 0.1284, 0.383, 0.4069], ["Ge", 0.3685, 0.1298, 0.4102], ["Ge", 0.1245, 0.8709, 0.407], ["Ge", 0.3766, 0.6261, 0.4081], ["Ge", 0.6209, 0.3628, 0.4064], ["Ge", 0.8904, 0.117, 0.4134], ["Ge", 0.6361, 0.8784, 0.4007], ["Ge", 0.8658, 0.6248, 0.407], ["Ge", 0.0028, 0.2524, 0.3641], ["Ge", 0.2462, 0.0007, 0.3629], ["Ge", 0.9935, 0.749, 0.3619], ["Ge", 0.2536, 0.5047, 0.3599], ["Ge", 0.4974, 0.2449, 0.3607], ["Ge", 0.7616, 0.0069, 0.3597], ["Ge", 0.4995, 0.7499, 0.3616], ["Ge", 0.7488, 0.4934, 0.3615], ["Ge", 0.125, 0.125, 0.3153], ["Ge", 0.375, 0.375, 0.3153], ["Ge", 0.125, 0.625, 0.3153], ["Ge", 0.375, 0.875, 0.3153], ["Ge", 0.625, 0.125, 0.3153], ["Ge", 0.875, 0.375, 0.3153], ["Ge", 0.625, 0.625, 0.3153], ["Ge", 0.875, 0.875, 0.3153], ["Ge", 0.0, 0.0, 0.2702], ["Ge", 0.25, 0.25, 0.2702], ["Ge", 0.0, 0.5, 0.2702], ["Ge", 0.25, 0.75, 0.2702], ["Ge", 0.5, 0.0, 0.2702], ["Ge", 0.75, 0.25, 0.2702], ["Ge", 0.5, 0.5, 0.2702], ["Ge", 0.75, 0.75, 0.2702], ["Ge", 0.125, 0.375, 0.2252], ["Ge", 0.375, 0.125, 0.2252], ["Ge", 0.125, 0.875, 0.2252], ["Ge", 0.375, 0.625, 0.2252], ["Ge", 0.625, 0.375, 0.2252], ["Ge", 0.875, 0.125, 0.2252], ["Ge", 0.625, 0.875, 0.2252], ["Ge", 0.875, 0.625, 0.2252], ["Ge", 0.0, 0.25, 0.1802], ["Ge", 0.25, 0.0, 0.1802], ["Ge", 0.0, 0.75, 0.1802], ["Ge", 0.25, 0.5, 0.1802], ["Ge", 0.5, 0.25, 0.1802], ["Ge", 0.75, 0.0, 0.1802], ["Ge", 0.5, 0.75, 0.1802], ["Ge", 0.75, 0.5, 0.1802], ["Ge", 0.125, 0.125, 0.1351], ["Ge", 0.375, 0.375, 0.1351], ["Ge", 0.125, 0.625, 0.1351], ["Ge", 0.375, 0.875, 0.1351], ["Ge", 0.625, 0.125, 0.1351], ["Ge", 0.875, 0.375, 0.1351], ["Ge", 0.625, 0.625, 0.1351], ["Ge", 0.875, 0.875, 0.1351], ["Ge", 0.0013, 0.9952, 0.0878], ["Ge", 0.2471, 0.2501, 0.0896], ["Ge", 0.9934, 0.5019, 0.0885], ["Ge", 0.2493, 0.7527, 0.0896], ["Ge", 0.4964, 0.0013, 0.087], ["Ge", 0.7505, 0.2544, 0.0922], ["Ge", 0.4998, 0.5022, 0.0883], ["Ge", 0.7478, 0.7564, 0.0875], ["Ge", 0.1123, 0.3665, 0.045], ["Ge", 0.3679, 0.1308, 0.0414], ["Ge", 0.13, 0.8754, 0.0396], ["Ge", 0.3643, 0.6212, 0.0428], ["Ge", 0.6333, 0.3773, 0.0465], ["Ge", 0.8621, 0.1236, 0.0477], ["Ge", 0.6197, 0.8784, 0.0405], ["Ge", 0.8721, 0.6297, 0.0428], ["Ge", 0.0016, 0.2195, 0.0003], ["Ge", 0.2473, 0.0115, 0.9904], ["Ge", 0.0243, 0.7231, 0.9996], ["Ge", 0.2203, 0.4996, 0.9992], ["Ge", 0.5218, 0.2452, 0.0036], ["Ge", 0.7194, 0.033, 0.999], ["Ge", 0.4576, 0.784, 0.0011], ["Ge", 0.7515, 0.4978, 0.9979], ["O", 0.0934, 0.4254, 0.5658], ["O", 0.7667, 0.7606, 0.6346], ["Al", 0.6582, 0.3652, 0.7785], ["Al", 0.4457, 0.0511, 0.5681], ["O", 0.5289, 0.7878, 0.6494], ["Al", 0.404, 0.5245, 0.6673], ["O", 0.5789, 0.1441, 0.8541], ["O", 0.186, 0.2428, 0.4972], ["O", 0.1761, 0.3995, 0.8261], ["Al", 0.7324, 0.2033, 0.8517], ["Al", 0.0965, 0.5375, 0.6824], ["O", 0.7683, 0.2624, 0.6526], ["O", 0.4437, 0.5148, 0.9032], ["Al", 0.67, 0.2528, 0.7027], ["O", 0.3751, 0.3862, 0.4711], ["Al", 0.4385, 0.0872, 0.673], ["O", 0.2829, 0.7166, 0.7841], ["O", 0.1471, 0.7715, 0.578], ["O", 0.2023, 0.2534, 0.5926], ["O", 0.5527, 0.5438, 0.4945], ["O", 0.7367, 0.2563, 0.5037], ["Al", 0.566, 0.8827, 0.7758], ["O", 0.8046, 0.9085, 0.6929], ["O", 0.4343, 0.3783, 0.6792], ["Al", 0.278, 0.1376, 0.886], ["O", 0.3749, 0.455, 0.7572], ["O", 0.1112, 0.6322, 0.4706], ["O", 0.6505, 0.5185, 0.7904], ["O", 0.4631, 0.176, 0.5383], ["Al", 0.0728, 0.9564, 0.7851], ["Al", 0.0709, 0.8139, 0.9093], ["O", 0.9132, 0.6248, 0.5766], ["O", 0.0658, 0.5743, 0.7964], ["O", 0.987, 0.31, 0.796], ["O", 0.9989, 0.3265, 0.6389], ["Al", 0.3486, 0.6151, 0.8675], ["Al", 0.4, 0.8339, 0.5212], ["O", 0.8709, 0.8731, 0.4709], ["O", 0.3711, 0.2687, 0.8869], ["O", 0.6124, 0.6438, 0.8783], ["Al", 0.4084, 0.6214, 0.7659], ["O", 0.5725, 0.3684, 0.8346], ["O", 0.7028, 0.7466, 0.5028], ["Al", 0.8507, 0.3738, 0.6296], ["O", 0.9462, 0.8734, 0.8152], ["O", 0.794, 0.2964, 0.8873], ["Al", 0.2216, 0.1136, 0.6167], ["O", 0.369, 0.165, 0.7163], ["O", 0.5367, 0.8958, 0.9078], ["Al", 0.8447, 0.9625, 0.9036], ["O", 0.3731, 0.7713, 0.8654], ["O", 0.0824, 0.0862, 0.987], ["O", 0.5438, 0.7218, 0.7738], ["O", 0.9025, 0.8821, 0.5838], ["O", 0.8314, 0.0594, 0.5425], ["Al", 0.0797, 0.5582, 0.8566], ["O", 0.7645, 0.2566, 0.7974], ["O", 0.2572, 0.4126, 0.9552], ["Al", 0.6764, 0.8023, 0.6802], ["Al", 0.0562, 0.4266, 0.7667], ["O", 0.0576, 0.9647, 0.5161], ["Al", 0.8723, 0.9242, 0.6425], ["Al", 0.4253, 0.3178, 0.7286], ["Al", 0.373, 0.8427, 0.9183], ["O", 0.1829, 0.3266, 0.7472], ["O", 0.379, 0.0809, 0.6206], ["Al", 0.3344, 0.0292, 0.7458], ["O", 0.6493, 0.6179, 0.5778], ["O", 0.9776, 0.7812, 0.9523], ["O", 0.9864, 0.195, 0.5503], ["O", 0.7037, 0.6635, 0.7126], ["Al", 0.8408, 0.9829, 0.8121], ["O", 0.4065, 0.9356, 0.7822], ["Al", 0.953, 0.4888, 0.5505], ["Al", 0.8922, 0.2032, 0.7638], ["O", 0.5782, 0.8896, 0.8331], ["Al", 0.1831, 0.9028, 0.5471], ["Al", 0.1198, 0.2754, 0.5441], ["O", 0.7087, 0.4044, 0.7186], ["O", 0.4274, 0.5691, 0.8219], ["O", 0.7821, 0.7022, 0.8072], ["Al", 0.6923, 0.1451, 0.6265], ["Al", 0.0651, 0.3082, 0.8463], ["O", 0.2122, 0.4575, 0.6574], ["Al", 0.3123, 0.8468, 0.8182], ["O", 0.0058, 0.4647, 0.717], ["O", 0.7861, 0.8283, 0.8807], ["O", 0.9883, 0.2389, 0.9419], ["Al", 0.8855, 0.7517, 0.8421], ["O", 0.2547, 0.8007, 0.5031], ["Al", 0.7303, 0.9977, 0.7271], ["Al", 0.55, 0.604, 0.929], ["O", 0.2116, 0.5791, 0.8804], ["O", 0.7272, 0.9951, 0.6222], ["O", 0.7977, 0.5114, 0.6443], ["Al", 0.3976, 0.7957, 0.6809], ["Al", 0.6864, 0.657, 0.7688], ["O", 0.9908, 0.1993, 0.7172], ["Al", 0.1088, 0.7973, 0.6911], ["Al", 0.6304, 0.8004, 0.874], ["Al", 0.4715, 0.2542, 0.843], ["O", 0.8503, 0.4263, 0.9639], ["O", 0.3741, 0.9065, 0.9746], ["O", 0.2466, 0.7988, 0.6602], ["O", 0.6471, 0.5765, 0.9683], ["Al", 0.0747, 0.1028, 0.9262], ["O", 0.3749, 0.2492, 0.8002], ["O", 0.2337, 0.0844, 0.9359], ["O", 0.9438, 0.4709, 0.4966], ["O", 0.4585, 0.7195, 0.9475], ["O", 0.8522, 0.3799, 0.5732], ["O", 0.3681, 0.0276, 0.8654], ["O", 0.1544, 0.1524, 0.6666], ["Al", 0.6111, 0.154, 0.5282], ["O", 0.0026, 0.9713, 0.9052], ["O", 0.5604, 0.557, 0.6522], ["O", 0.5993, 0.904, 0.7199], ["O", 0.4784, 0.7294, 0.5522], ["O", 0.4917, 0.331, 0.9591], ["O", 0.1364, 0.6559, 0.715], ["O", 0.7702, 0.1461, 0.7262], ["O", 0.3644, 0.6235, 0.6208], ["O", 0.5943, 0.9951, 0.5536], ["Al", 0.8981, 0.357, 0.9181], ["O", 0.1823, 0.0614, 0.7538], ["Al", 0.8318, 0.2305, 0.5483], ["O", 0.9394, 0.0726, 0.6288], ["Al", 0.7412, 0.9544, 0.5682], ["O", 0.6882, 0.2053, 0.5765], ["Al", 0.5179, 0.0029, 0.8657], ["O", 0.3834, 0.9516, 0.6977], ["O", 0.1273, 0.1825, 0.8744], ["Al", 0.1399, 0.3783, 0.6179], ["O", 0.1254, 0.6129, 0.9804], ["O", 0.5656, 0.2718, 0.7467], ["Al", 0.7803, 0.6288, 0.6063], ["O", 0.7906, 0.9984, 0.9524], ["O", 0.1381, 0.0177, 0.5848], ["O", 0.7182, 0.9616, 0.7803], ["O", 0.6094, 0.1332, 0.982], ["O", 0.3979, 0.6516, 0.7075], ["O", 0.8032, 0.0598, 0.8599], ["O", 0.0076, 0.6982, 0.8706], ["Al", 0.997, 0.1819, 0.662], ["Al", 0.52, 0.6678, 0.6101], ["O", 0.176, 0.9064, 0.8213], ["O", 0.0028, 0.8321, 0.6525], ["O", 0.002, 0.4258, 0.8785], ["O", 0.4695, 0.8929, 0.478], ["Al", 0.5996, 0.6562, 0.5261], ["Al", 0.1483, 0.1892, 0.7235], ["Al", 0.5671, 0.526, 0.838], ["Al", 0.9796, 0.0359, 0.5671], ["Al", 0.0012, 0.7485, 0.6014], ["Al", 0.2837, 0.3654, 0.7898], ["O", 0.3393, 0.9423, 0.5541], ["O", 0.0858, 0.8439, 0.7451], ["O", 0.0838, 0.6297, 0.6339], ["O", 0.6152, 0.1012, 0.471], ["Al", 0.3833, 0.3809, 0.9266], ["O", 0.9492, 0.069, 0.7853], ["Al", 0.685, 0.5272, 0.6844], ["O", 0.5831, 0.1464, 0.6682], ["Al", 0.2233, 0.6918, 0.6191], ["Al", 0.1325, 0.6982, 0.7682], ["O", 0.2161, 0.8377, 0.9214]]}, "structure_after_r2scan": {"lattice_angstrom": [[11.361, 0.0, 0.0], [0.0, 11.361, 0.0], [0.0, 0.0, 31.53]], "sites_fractional": [["Ge", 0.9974, 0.9609, 0.461], ["Ge", 0.2705, 0.2813, 0.4522], ["Ge", 0.0173, 0.5213, 0.4503], ["Ge", 0.2259, 0.7271, 0.4518], ["Ge", 0.518, 0.0003, 0.4433], ["Ge", 0.726, 0.2152, 0.4489], ["Ge", 0.4862, 0.4783, 0.4504], ["Ge", 0.7651, 0.773, 0.4525], ["Ge", 0.1293, 0.3814, 0.406], ["Ge", 0.3703, 0.1263, 0.4094], ["Ge", 0.1245, 0.8689, 0.4068], ["Ge", 0.3787, 0.6253, 0.4084], ["Ge", 0.6224, 0.3658, 0.4059], ["Ge", 0.8916, 0.1165, 0.4134], ["Ge", 0.6385, 0.876, 0.4007], ["Ge", 0.8708, 0.6257, 0.4084], ["Ge", 0.0021, 0.2507, 0.363], ["Ge", 0.2487, 0.0001, 0.3622], ["Ge", 0.9954, 0.7478, 0.3609], ["Ge", 0.2529, 0.5048, 0.3604], ["Ge", 0.4955, 0.2451, 0.3605], ["Ge", 0.7628, 0.0065, 0.3602], ["Ge", 0.5012, 0.7502, 0.361], ["Ge", 0.749, 0.4978, 0.362], ["Ge", 0.125, 0.125, 0.3153], ["Ge", 0.375, 0.375, 0.3153], ["Ge", 0.125, 0.625, 0.3153], ["Ge", 0.375, 0.875, 0.3153], ["Ge", 0.625, 0.125, 0.3153], ["Ge", 0.875, 0.375, 0.3153], ["Ge", 0.625, 0.625, 0.3153], ["Ge", 0.875, 0.875, 0.3153], ["Ge", 0.0, 0.0, 0.2702], ["Ge", 0.25, 0.25, 0.2702], ["Ge", 0.0, 0.5, 0.2702], ["Ge", 0.25, 0.75, 0.2702], ["Ge", 0.5, 0.0, 0.2702], ["Ge", 0.75, 0.25, 0.2702], ["Ge", 0.5, 0.5, 0.2702], ["Ge", 0.75, 0.75, 0.2702], ["Ge", 0.125, 0.375, 0.2252], ["Ge", 0.375, 0.125, 0.2252], ["Ge", 0.125, 0.875, 0.2252], ["Ge", 0.375, 0.625, 0.2252], ["Ge", 0.625, 0.375, 0.2252], ["Ge", 0.875, 0.125, 0.2252], ["Ge", 0.625, 0.875, 0.2252], ["Ge", 0.875, 0.625, 0.2252], ["Ge", 0.0, 0.25, 0.1802], ["Ge", 0.25, 0.0, 0.1802], ["Ge", 0.0, 0.75, 0.1802], ["Ge", 0.25, 0.5, 0.1802], ["Ge", 0.5, 0.25, 0.1802], ["Ge", 0.75, 0.0, 0.1802], ["Ge", 0.5, 0.75, 0.1802], ["Ge", 0.75, 0.5, 0.1802], ["Ge", 0.125, 0.125, 0.1351], ["Ge", 0.375, 0.375, 0.1351], ["Ge", 0.125, 0.625, 0.1351], ["Ge", 0.375, 0.875, 0.1351], ["Ge", 0.625, 0.125, 0.1351], ["Ge", 0.875, 0.375, 0.1351], ["Ge", 0.625, 0.625, 0.1351], ["Ge", 0.875, 0.875, 0.1351], ["Ge", 0.0009, 0.9974, 0.0875], ["Ge", 0.2479, 0.2508, 0.0893], ["Ge", 0.9944, 0.5003, 0.0892], ["Ge", 0.2483, 0.7515, 0.0895], ["Ge", 0.4951, 0.0021, 0.0873], ["Ge", 0.7502, 0.2525, 0.0921], ["Ge", 0.5009, 0.5034, 0.0881], ["Ge", 0.7468, 0.7527, 0.0875], ["Ge", 0.1155, 0.3687, 0.0446], ["Ge", 0.3706, 0.1332, 0.0411], ["Ge", 0.1316, 0.8758, 0.0405], ["Ge", 0.3651, 0.6234, 0.0425], ["Ge", 0.6373, 0.3803, 0.0463], ["Ge", 0.8613, 0.1224, 0.0461], ["Ge", 0.6184, 0.8764, 0.0395], ["Ge", 0.8741, 0.628, 0.0428], ["Ge", 0.0039, 0.2207, 0.0007], ["Ge", 0.2489, 0.011, 0.9918], ["Ge", 0.026, 0.7244, 0.9996], ["Ge", 0.2222, 0.504, 0.9996], ["Ge", 0.5249, 0.2461, 0.0036], ["Ge", 0.7194, 0.0296, 0.9975], ["Ge", 0.455, 0.7828, 0.9981], ["Ge", 0.7573, 0.5005, 0.9961], ["O", 0.0982, 0.4242, 0.5657], ["O", 0.7716, 0.7562, 0.6349], ["Al", 0.6616, 0.3598, 0.7788], ["Al", 0.4484, 0.045, 0.5685], ["O", 0.5326, 0.7883, 0.649], ["Al", 0.4141, 0.5259, 0.667], ["O", 0.5867, 0.1399, 0.8574], ["O", 0.1902, 0.2399, 0.4966], ["O", 0.1804, 0.3956, 0.8219], ["Al", 0.7382, 0.2011, 0.8521], ["Al", 0.1047, 0.5325, 0.6831], ["O", 0.7746, 0.2585, 0.6533], ["O", 0.4462, 0.5109, 0.9017], ["Al", 0.6793, 0.251, 0.7026], ["O", 0.3765, 0.3831, 0.4714], ["Al", 0.444, 0.0824, 0.6728], ["O", 0.2914, 0.7135, 0.7834], ["O", 0.1514, 0.7718, 0.5779], ["O", 0.2085, 0.249, 0.5916], ["O", 0.5549, 0.539, 0.4942], ["O", 0.7389, 0.2543, 0.5035], ["Al", 0.5719, 0.8786, 0.7774], ["O", 0.8117, 0.905, 0.6927], ["O", 0.4412, 0.3791, 0.6767], ["Al", 0.2856, 0.1331, 0.8885], ["O", 0.388, 0.4422, 0.7586], ["O", 0.1209, 0.625, 0.4713], ["O", 0.6559, 0.5138, 0.7902], ["O", 0.4681, 0.1697, 0.5391], ["Al", 0.0791, 0.9541, 0.7847], ["Al", 0.0732, 0.8155, 0.9096], ["O", 0.9192, 0.6247, 0.577], ["O", 0.0731, 0.5771, 0.7972], ["O", 0.9921, 0.3044, 0.7959], ["O", 0.0036, 0.3256, 0.6387], ["Al", 0.3538, 0.6144, 0.867], ["Al", 0.4071, 0.8289, 0.5206], ["O", 0.8754, 0.8704, 0.4716], ["O", 0.3759, 0.2637, 0.8897], ["O", 0.616, 0.6406, 0.8775], ["Al", 0.4145, 0.6173, 0.7667], ["O", 0.5785, 0.3635, 0.8356], ["O", 0.7049, 0.7421, 0.5025], ["Al", 0.8555, 0.3714, 0.6284], ["O", 0.954, 0.8751, 0.8157], ["O", 0.7959, 0.2951, 0.8881], ["Al", 0.2245, 0.1105, 0.6163], ["O", 0.3759, 0.1626, 0.7162], ["O", 0.5539, 0.8898, 0.9097], ["Al", 0.8514, 0.9645, 0.9034], ["O", 0.3783, 0.7704, 0.864], ["O", 0.0771, 0.0844, 0.9873], ["O", 0.5489, 0.7196, 0.7739], ["O", 0.9085, 0.8806, 0.5828], ["O", 0.8384, 0.0594, 0.5419], ["Al", 0.0817, 0.5598, 0.8566], ["O", 0.7676, 0.2529, 0.7983], ["O", 0.2605, 0.4181, 0.9558], ["Al", 0.6833, 0.7989, 0.6805], ["Al", 0.073, 0.4201, 0.7689], ["O", 0.063, 0.9631, 0.514], ["Al", 0.8777, 0.9216, 0.6415], ["Al", 0.433, 0.3156, 0.7251], ["Al", 0.3726, 0.8534, 0.915], ["O", 0.1968, 0.3144, 0.7476], ["O", 0.3808, 0.0777, 0.621], ["Al", 0.3407, 0.0259, 0.746], ["O", 0.6525, 0.6157, 0.5779], ["O", 0.9775, 0.7808, 0.9519], ["O", 0.9946, 0.1972, 0.55], ["O", 0.7089, 0.6609, 0.7131], ["Al", 0.8499, 0.9864, 0.8115], ["O", 0.4157, 0.935, 0.783], ["Al", 0.9594, 0.4867, 0.5509], ["Al", 0.8995, 0.2026, 0.7634], ["O", 0.5854, 0.888, 0.8339], ["Al", 0.1878, 0.8998, 0.5455], ["Al", 0.1265, 0.276, 0.5436], ["O", 0.7133, 0.4026, 0.7182], ["O", 0.4329, 0.5664, 0.8222], ["O", 0.79, 0.6988, 0.8069], ["Al", 0.6989, 0.1406, 0.6271], ["Al", 0.0736, 0.3052, 0.8461], ["O", 0.2164, 0.452, 0.6569], ["Al", 0.3198, 0.8427, 0.8177], ["O", 0.0187, 0.46, 0.7196], ["O", 0.7959, 0.8294, 0.8803], ["O", 0.9888, 0.2383, 0.9423], ["Al", 0.8908, 0.7552, 0.8413], ["O", 0.2612, 0.7978, 0.5018], ["Al", 0.7357, 0.9944, 0.7272], ["Al", 0.5498, 0.6032, 0.9285], ["O", 0.2159, 0.5781, 0.8783], ["O", 0.7361, 0.9913, 0.622], ["O", 0.8013, 0.5096, 0.6438], ["Al", 0.4029, 0.7948, 0.6822], ["Al", 0.6924, 0.6529, 0.7694], ["O", 0.998, 0.1984, 0.7169], ["Al", 0.1153, 0.7923, 0.6905], ["Al", 0.6417, 0.7978, 0.8748], ["Al", 0.4789, 0.25, 0.8462], ["O", 0.8596, 0.4352, 0.962], ["O", 0.3778, 0.9094, 0.9737], ["O", 0.2544, 0.796, 0.6607], ["O", 0.65, 0.5789, 0.9673], ["Al", 0.0762, 0.1044, 0.9272], ["O", 0.3764, 0.2295, 0.8061], ["O", 0.2354, 0.0859, 0.9388], ["O", 0.9505, 0.4688, 0.4967], ["O", 0.4519, 0.7157, 0.9457], ["O", 0.8575, 0.3793, 0.5722], ["O", 0.3784, 0.0115, 0.8769], ["O", 0.1596, 0.1475, 0.6661], ["Al", 0.6166, 0.1518, 0.5292], ["O", 0.0081, 0.9719, 0.9057], ["O", 0.5668, 0.5584, 0.6519], ["O", 0.6075, 0.8992, 0.7204], ["O", 0.483, 0.7268, 0.552], ["O", 0.4961, 0.3384, 0.9609], ["O", 0.1471, 0.6517, 0.7142], ["O", 0.7754, 0.1444, 0.7263], ["O", 0.3694, 0.6196, 0.6205], ["O", 0.6008, 0.9932, 0.5546], ["Al", 0.9046, 0.3587, 0.917], ["O", 0.189, 0.0546, 0.7526], ["Al", 0.8369, 0.2283, 0.5476], ["O", 0.9459, 0.0701, 0.6287], ["Al", 0.7519, 0.9539, 0.5678], ["O", 0.6963, 0.2027, 0.5769], ["Al", 0.5314, 0.9973, 0.8696], ["O", 0.3898, 0.9494, 0.6982], ["O", 0.1347, 0.1815, 0.8755], ["Al", 0.1459, 0.3734, 0.6176], ["O", 0.1225, 0.6112, 0.981], ["O", 0.5695, 0.2679, 0.7461], ["Al", 0.784, 0.6269, 0.6062], ["O", 0.7883, 0.9987, 0.9503], ["O", 0.1422, 0.0147, 0.5837], ["O", 0.7258, 0.9602, 0.7809], ["O", 0.6129, 0.1334, 0.9806], ["O", 0.4042, 0.6464, 0.7084], ["O", 0.8126, 0.0602, 0.8592], ["O", 0.0108, 0.6997, 0.8711], ["Al", 0.0003, 0.1801, 0.6616], ["Al", 0.524, 0.668, 0.6095], ["O", 0.1863, 0.9097, 0.8208], ["O", 0.009, 0.832, 0.6525], ["O", 0.0082, 0.422, 0.8778], ["O", 0.4783, 0.8894, 0.4785], ["Al", 0.6029, 0.6504, 0.5262], ["Al", 0.1556, 0.1827, 0.7228], ["Al", 0.5725, 0.5209, 0.8391], ["Al", 0.9866, 0.0359, 0.5656], ["Al", 0.0064, 0.7473, 0.6021], ["Al", 0.2948, 0.3499, 0.7901], ["O", 0.3448, 0.9369, 0.5537], ["O", 0.0913, 0.8372, 0.7449], ["O", 0.0905, 0.628, 0.6349], ["O", 0.6192, 0.1038, 0.4707], ["Al", 0.3849, 0.382, 0.9277], ["O", 0.9567, 0.0672, 0.7835], ["Al", 0.6913, 0.5256, 0.6844], ["O", 0.5881, 0.1429, 0.6681], ["Al", 0.2294, 0.6911, 0.6188], ["Al", 0.1409, 0.6949, 0.7677], ["O", 0.2181, 0.838, 0.9206]]}, "definitions": "The barrier for holes is the channel's valence edge less the insulator's, and that for electrons is the insulator's conduction edge less the channel's. By our own rule, the glass's valence edge passes over one filled level for every 20 anions, which in oxides usually puts it 0.2 to 0.7 eV under the highest, and with nitrogen can put it further. Its conduction edge passes over up to as many empty levels that are spread over fewer than ten atoms.", "run_times": ["r²SCAN and HSE06 on the channel's crystal in our DFT code (8 atoms): 44 s on 16 vCPUs (Intel Xeon).", "melt, quench and vibrations of the glass with PET-MAD, 6 runs (125 atoms): 1,840 to 2,189 s each on 4 vCPUs (Intel Xeon).", "r²SCAN relaxation of the glass in our DFT code, 6 runs (125 atoms): 111 to 282 s each on 16 vCPUs (AMD EPYC, Intel Xeon).", "levels of the glass in our DFT code, once with HSE06 and twice with dielectric-dependent PBE0, 6 runs (125 atoms): 141 to 354 s each on 16 vCPUs (AMD EPYC, Intel Xeon).", "melt and quench of the insulator on the channel with PET-MAD, 10 runs (254 atoms): 666 to 2,299 s each on 16 vCPUs (AMD EPYC, Intel Xeon).", "r²SCAN dynamics of the stack in our DFT code, 390 runs (254 atoms): 578 to 5,169 s each on 16 vCPUs (AMD EPYC, Intel Xeon).", "r²SCAN relaxation of the stack in our DFT code, 20 runs (254 atoms): 151 to 1,017 s each on 16 vCPUs (AMD EPYC, Intel Xeon)."]}